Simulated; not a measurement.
{"formula": "Y5ScRu6", "space_group": "Immm", "property": "optical response and colour of a metal", "method": {"name": "r²SCAN", "program": "dft", "known_error": "In our tests on 21 metals, its reflectance near 633 nm missed the measured one by 4 percentage points in the median, but by 19 to 28 in copper, TiN and AuAl₂, and in an earlier test by 38 in VN."}, "notes": ["The spectrum is that of independent particles, without local fields or spin–orbit coupling. The free electrons' damping isn't calculated, but taken as 0.1 eV. The transitions between bands are smeared by 0.1 eV, and their lifetimes, which would smooth peaks and dips, are left out.", "A reflectance is a flat surface's at normal incidence, and the colour is that of its mirror reflection in daylight. They and ε are means over polarisations. The film is free-standing and has that mean ε, and the sunlight is AM1.5G. The sphere is far smaller than the wavelength, and a value for a range is a mean over photon energy. The dip is the lowest clear local minimum from 390 to 750 nm, and its place is only rough.", "The lowest plasmon is taken as the first energy at which ε₁ rises through zero with an ε₂ under 2, or under 5 if that zero is sharp. The strongest peak of energy loss can lie far higher. Over 8 eV ε₁ often grazes zero, so the plasmon can be many eV wide, and another zero could have counted. Its energy hasn't been tested against measurement."], "values": {"unscreened_plasma_energy_of_free_electrons_eV": 6.18, "least_unscreened_plasma_energy_over_polarisations_eV": 5.88, "polarisation_of_plasmon_and_onset": "along b", "lowest_plasmon_eV": 11.68, "interband_onset_eV": null, "reflectance_percent": {"450 nm": 35, "550 nm": 43, "633 nm": 43, "650 nm": 43}, "permittivity_at_633_nm": {"ε1": 0.62, "ε2": 11}, "dip_in_reflectance": {"wavelength_nm": 420, "reflectance_percent": 34}, "interband_ε2": {"0.5 eV": 33, "0.75 eV": 12, "1 eV": 5.9, "1.25 eV": 7.9, "1.5 eV": 8.3, "2 eV": 11, "3 eV": 8.9, "5 eV": 11}, "colour_CIELAB": {"L*": 71, "a*": -1, "b*": 8, "C*": 8}, "sunlight_absorbed_by_an_opaque_piece_percent": 40, "daylight_through_a_10_nm_film_percent": 38, "width_of_hyperbolic_range_eV": 0.0, "absorption_of_a_small_sphere_in_water_um2_per_um3": {"400 to 700 nm": 19, "700 to 1350 nm": 8.9}, "mean_interband_ε2_from_800_to_2500_nm": 11}, "structure": {"cell": {"a": 4.745, "b": 6.723, "c": 14.256}, "sites": [["Y", "2a", 0, 0, 0], ["Y", "4i", 0, 0, 0.3359], ["Y", "4j", 0.5, 0, 0.1669], ["Sc", "2d", 0.5, 0, 0.5], ["Ru", "4h", 0, 0.2427, 0.5], ["Ru", "8l", 0, 0.2539, 0.1633]], "relaxed_in": "r²SCAN", "starting_structure": "a calculated one from the Alexandria database"}, "ground_state": {"method": "r²SCAN", "program": "dft", "energy_above_hull_meV_per_atom": 45, "magnetic_order": "none"}, "notes_on_the_results": {"notes": ["The free electrons' plasma energy is 6.18 eV (6.1 along a, 6.5 along b and 5.9 along c). The plasmon is given for light polarised along b, where the crystal conducts best. That polarisation's ε₁ first rises through zero at 1.89 eV, but with an ε₂ of 11 that is too damped to count as a plasmon. The lowest zero that is sharp, or has little loss, is the plasmon at 11.68 eV.", "Up to 8 eV, the mean ε₂ of the transitions between bands has local peaks of 12 at 2.1 eV, 20 at 4.0 eV and 8.0 at 6.5 eV. For light polarised along b, the ε₂ of the transitions between bands is already over 1 at 0.3 eV, the lowest energy that is looked at, so no onset is given. A clear window, in which it stays under 1 just above the plasmon, is looked for only where the plasmon lies under 5 eV.", "Between 0.5 and 5 eV, a small sphere of it in water absorbs with its most prominent peak at 2.60 eV, where its cross-section for each volume is 21 μm² per μm³ and ε is 2.6 + 9.4i. By 5 eV that cross-section has risen further, to 49. The sphere's plasmon needs ε₁ near −3.5 and a small ε₂.", "From 2.12 eV to 2.17 eV, ε₁ is negative for one polarisation and positive for another. But to count as hyperbolic it has to be larger in size than ε₂ in both, and no such range is 0.05 eV wide. Within that stretch it comes nearest at 2.16 eV, where ε is 0.58 + 12i along a, 0.02 + 12i along b and −0.03 + 11i along c."]}, "run_times": {"this_property": ["r²SCAN single point with independent-particle optics (12 atoms, 243 k-points, 210 bands, k·p interpolation between the k-points): 4.7 min on 4 vCPUs (Intel Xeon)."]}}